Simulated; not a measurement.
{"formula": "K3YF6", "space_group": "P2_1/c", "property": "the optical frequencies, with the atoms that move in each", "method": {"name": "lattice dynamics at Γ, starting from the crystal as relaxed in LAK", "program": "VASP 6.6.1", "run_in": "LAK", "as_run": ["VASP calculated the vibrations at Γ from displacements in LAK, for the relaxed crystal."], "in_general": "The harmonic frequencies at the zone centre of the primitive cell are calculated in the ground state's own method and magnetic order, for a metal or an insulator. They leave out the longitudinal shift, anharmonicity and the rest of the zone, so they can't show that a crystal is stable. Against 15 or more crystals' measurements, r²SCAN's and HSE06's highest frequency was typically 2 or 3% off, more if soft. Our DFT code gives the force constants, or VASP the forces on displaced atoms, from which our own scripts take them. The scripts impose the crystal's symmetry and the acoustic sum rule, and find the modes."}, "notes": ["VASP calculated the vibrations at Γ from displacements in LAK, for the relaxed crystal."], "values": {"lowest_optical_vibration_at_Γ_in_cm⁻¹": 37, "highest_vibration_at_Γ_without_the_longitudinal_shift_in_cm⁻¹": 467}, "structure": {"cell": {"a": 6.258, "b": 6.552, "c": 10.648, "beta": 123.87}, "sites": [["K", "2a", 0, 0, 0], ["K", "4e", 0.2196, 0.0585, 0.7424], ["Y", "2d", 0.5, 0, 0.5], ["F", "4e", 0.1668, 0.1806, 0.4471], ["F", "4e", 0.2464, 0.7317, 0.4203], ["F", "4e", 0.3999, 0.066, 0.2719]], "relaxed_in": "LAK", "starting_structure": "a calculated one from the Materials Project"}, "notes_on_the_results": {"notes": ["Optical vibrations at Γ in cm⁻¹, each with the element that has the largest share of its kinetic energy: 37 (51% F), 53 (54% F), 59 (75% F), 64 (63% F), 73 (35% K), 79 (78% F), 84 (65% K), 86 (39% F), 95 (56% K), 98 (63% F), 106 (58% F), 110 (67% F), 114 (76% K), 118 (66% K), 120 (46% K), 126 (51% K), 132 (55% K), 136 (57% F), 138 (46% F), 141 (62% F), 144 (69% K), 152 (45% K), 158 (56% F), 160 (82% K), 167 (60% K), 168 (46% K), 170 (65% F), 172 (41% K), 174 (45% F), 189 (46% K), 194 (48% K), 196 (55% K), 204 (71% F), 208 (84% F), 209 (70% F), 221 (97% F), 225 (88% F), 227 (61% F), 230 (96% F), 232 (64% F), 238 (44% F), 238 (86% F), 246 (48% F), 250 (99% F), 257 (69% F), 370 (100% F), 379 (100% F), 381 (100% F), 381 (77% F), 386 (76% F), 389 (75% F), 403 (73% F), 404 (99% F), 409 (75% F), 419 (71% F), 464 (100% F), 467 (100% F). In a polar crystal these are the transverse frequencies.", "Each element's frequency in cm⁻¹, if one of its atoms moved in every primitive cell, all in step, with the other atoms held, as a root mean square over sites and directions: K 151, Y 235 and F 263. The root mean square of all the frequencies at Γ, with the three acoustic ones as zero, is 232 cm⁻¹."]}, "run_times": {"this_calculation": ["VASP, LAK forces in one displaced cell for Γ phonons, 36 runs (20 atoms, 24 k-points): 2.0 to 4.4 min each on 16 vCPUs, summing to 1.7 h."]}}